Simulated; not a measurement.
{"formula": "Mn15Si26", "space_group": "I-42d", "property": "relaxed structure and ground state", "method": {"name": "PBEsol", "program": "VASP 6.6.1", "in_general": "The crystal is relaxed with density functional theory in VASP, a plane-wave PAW code, using PBEsol, a GGA functional, with spin. DFT starts from a learned potential's guess (PET-MAD or PET-OMat) where that lies near the starting structure, and from the starting structure too where the guess goes far. A few collinear magnetic orders are tried wherever a moment survives, and the relaxation keeps the starting symmetry unless such an order lowers it. All this is at 0 K, for perfectly ordered crystals, without zero-point energy, spin–orbit coupling, a Hubbard U or long-range dispersion forces. VASP gives the energies, forces and stresses, and our own optimiser moves the atoms and the cell, with the stress corrected for the finite cutoff."}, "notes": ["This is the lowest state found from 11 collinear starts."], "values": {"volume_Å3_per_atom": 11.64, "density_g_per_cm3": 5.41, "formation_energy_eV_per_atom": -0.518, "band_gap_eV": 0.0, "magnetic_order": "none"}, "structure": {"cell": {"a": 5.442, "c": 64.475}, "sites": [["Mn", "4a", 0, 0, 0], ["Mn", "8c", 0, 0, 0.0663], ["Mn", "8c", 0, 0, 0.1336], ["Mn", "8c", 0, 0, 0.1989], ["Mn", "8c", 0, 0, 0.2674], ["Mn", "8c", 0, 0, 0.3319], ["Mn", "8c", 0, 0, 0.4011], ["Mn", "8c", 0, 0, 0.4653], ["Si", "8d", 0.3468, 0.25, 0.125], ["Si", "16e", 0.1549, 0.6971, 0.2197], ["Si", "16e", 0.1536, 0.2117, 0.8955], ["Si", "16e", 0.1532, 0.7297, 0.4896], ["Si", "16e", 0.1638, 0.169, 0.433], ["Si", "16e", 0.1571, 0.1854, 0.1647], ["Si", "16e", 0.16, 0.6762, 0.9512]], "relaxed_in": "PBEsol", "starting_structure": "a measured one from the Crystallography Open Database", "before_relaxation": {"space_group": "I-42d", "cell": {"a": 5.531, "c": 65.311}, "sites": [["Mn", "4a", 0, 0, 0], ["Mn", "8c", 0, 0, 0.0653], ["Mn", "8c", 0, 0, 0.133], ["Mn", "8c", 0, 0, 0.1996], ["Mn", "8c", 0, 0, 0.2669], ["Mn", "8c", 0, 0, 0.3326], ["Mn", "8c", 0, 0, 0.4013], ["Mn", "8c", 0, 0, 0.4644], ["Si", "8d", 0.3479, 0.25, 0.125], ["Si", "16e", 0.1485, 0.6811, 0.2189], ["Si", "16e", 0.1523, 0.2256, 0.8937], ["Si", "16e", 0.1555, 0.7161, 0.4881], ["Si", "16e", 0.1566, 0.1657, 0.432], ["Si", "16e", 0.1591, 0.1878, 0.1652], ["Si", "16e", 0.1642, 0.6833, 0.952]]}}, "measured": ["The calculation began from the structure of COD 2310427 (Knott et al., Acta Crystallographica, 1967)."], "notes_on_the_results": {"notes": ["Relaxed Mn₁₅Si₂₆: space group I-42d, 82 atoms in the primitive cell, 11.64 Å³ per atom, 5.41 g/cm³", "Neighbours: Mn1, Mn3, Mn5, Mn7 and Mn8 have 8 Si at 2.27 to 2.52 Å and 4 Mn at 2.92 to 2.94 Å. Mn2 has 10 Si (4 at 2.26 to 2.28 and 6 at 2.57 to 2.84 Å) and 4 Mn (2 at 2.89 and 2 at 2.90 Å). Mn4 and Mn6 have 8 Si at 2.26 to 2.57 Å and 4 Mn at 2.89 to 2.93 Å. Si1 and Si4 have 4 Mn at 2.31 to 2.43 Å and 6 Si at 2.59 to 2.83 Å. Si2 has 5 Mn at 2.29 to 2.69 Å and 4 Si at 2.46 to 2.73 Å. Si3 has 5 Mn (4 at 2.30 to 2.48 and 1 at 2.84 Å) and 7 Si at 2.51 to 2.85 Å. Si5 and Si7 have 5 Mn at 2.26 to 2.57 Å and 5 Si at 2.41 to 2.73 Å. Si6 has 5 Mn at 2.28 to 2.57 Å and 7 Si at 2.43 to 2.91 Å.", "Formation energy: −0.518 eV per atom, from α-Mn (space group I-43m, taken as ferrimagnetic, unlike the real metal) and Si (space group Fd-3m).", "Magnetism: no moments.", "Band gap (PBEsol): none, so it is a metal. Its Fermi level lies less than 0.1 eV below a gap of about 0.8 eV, with 2 holes between them for every 82 atoms. The density of states at the Fermi level, averaged over about 0.1 eV, is 0.46 per eV per atom."]}, "run_times": {"this_calculation": ["The learned potential PET-OMat, first guess at the structure, which DFT may not use (82 atoms): 13 s on 4 vCPUs (AMD EPYC).", "VASP, PBEsol single point, 15 runs (82 atoms): from 17 min (49 k-points, light settings) to 4.9 h (49 k-points, spin-polarised, light settings) on 32 vCPUs, summing to 19 h.", "The learned potential PET-OMat, finite-difference Hessian to precondition DFT's relaxation, 2 runs (82 atoms): 16 to 25 s each on 4 vCPUs.", "VASP, PBEsol relaxation, 2 runs (82 atoms, 49 k-points, spin-polarised, 6 steps): 4.1 to 4.2 h each on 32 vCPUs (AMD EPYC).", "VASP, PBEsol single point with band energies (82 atoms, 49 k-points, bands at 35 k-points): 89 min on 32 vCPUs (Intel Xeon).", "Together these used 918 vCPU-hours."]}}